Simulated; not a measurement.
{"formula": "AgPdRhO4", "space_group": "Imma", "property": "infrared spectrum", "method": {"name": "r²SCAN, from the harmonic vibrations at Γ and the Born charges", "program": "dft", "known_error": "In our tests of r²SCAN on 200 measured infrared and Raman lines of 41 crystals, half of the frequencies were within 1.6% and nine in ten within 7%, soft ones worst, but no intensity was compared with a measurement."}, "notes": ["By symmetry, the optical modes are 5Ag + 2B1g + 4B2g + 4B3g, seen in Raman spectra alone; 8B1u + 6B2u + 6B3u, seen in infrared spectra alone; and 4Au, seen in neither.", "Only a few kinds of bond are examined in naming a mode's motion, so it may also stretch others.", "The lines are at their harmonic, transverse frequencies. Stability away from Γ wasn't calculated. Intensities are areas, averaged over directions and for a mole of the formula as it's written. A relative one has the largest as 100, and is null where symmetry forbids the line. Brackets give the direction of the field that is absorbed. Only the main shares of the kinetic energy are given.", "The remaining notes are on the crystal's structure and ground state.", "r²SCAN puts Cu's and Ag's filled d levels too high, so such a compound's gap is typically 0.8 to 1.5 eV too narrow, and can close."], "caution": "Some of these results are doubtful; see the notes after them.", "structure": {"cell": {"a": 6.246, "b": 6.291, "c": 8.769}, "sites": [["Ag", "4e", 0, 0.25, 0.6283], ["Pd", "4a", 0, 0, 0], ["Rh", "4c", 0.25, 0.25, 0.25], ["O", "8h", 0, 0.0427, 0.2299], ["O", "8i", 0.2096, 0.25, 0.0187]], "relaxed_in": "r²SCAN", "starting_structure": "a calculated one from the Alexandria database"}, "values": {"infrared_active_lines": 20, "strongest_line_cm-1": null}, "ground_state": {"method": "r²SCAN", "program": "dft", "energy_above_hull_meV_per_atom": 43, "magnetic_order": "none"}, "notes_on_the_results": {"notes": ["In r²SCAN the gap is only 0.27 eV, under the 0.3 eV that we ask of an infrared spectrum. So the spectrum's numbers are only as calculated, and none but the number of lines counts as a value.", "The Born charges, as means over directions and each element's atoms, are 1.17 for Ag, 3.44 for Pd, 2.52 for Rh and −1.78 for O. A line's dipole needn't follow from the mean Born charges, since their principal values run from 0.81 to 7.31 for Pd, from 1.18 to 4.59 for Rh and from −3.25 to −0.34 for O."]}, "run_times": {"this_property": ["r²SCAN DFPT Γ-point phonons, permittivity and Born charges with their ground state (14 atoms, 6×6×6 k-mesh, 9×9×9 k-mesh for the density and further k-points of its own for the field's response): 91 s on 16 vCPUs (AMD EPYC)."]}}